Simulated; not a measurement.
{"formula": "CsHoCdTe3", "space_group": "Cmcm", "property": "point defect", "of": {"defect": "Ba on Cs's site"}, "method": {"name": "r²SCAN+rVV10 supercell at one k-point, searched from several starting structures in PBEsol, corrected for its size, and set against HSE06's band edges", "program": "VASP 6.6.1, with our DFT code for the band edges and the permittivity, and pydefect 0.10.1 for the correction"}, "notes": ["Charges from +1 to −1 were calculated, in a supercell of 48 atoms whose images lie 10.7 Å apart. There, at one mean-value k-point, away from Γ, VASP relaxed eleven defect structures with PBEsol, and then, with r²SCAN+rVV10, the best at each charge that the defect held. A relaxation stops, often at its first step in the second functional, once it is predicted to gain under 4 meV more in the first or 8 meV in the second, and that gain is counted. One that runs out of steps may have up to 50 meV left. The size correction (after Kumagai and Oba) uses a static permittivity of 7.3 to 14.3 by axis.", "This Ba has its usual valence at a charge of +1, so at −1 the last electrons may be trapped on the host's atoms beside it. Only the nearest neighbours are listed, so longer bonds may be left out.", "The remaining notes are on the crystal's structure and ground state.", "Ho is calculated as trivalent, with its 4f electrons held in the core, so their moment and levels are left out. Its PAW file is pslibrary's, regenerated with an added f projector that was set by agreement with VASP.", "The gap in r²SCAN+rVV10 is typically 20 to 30% too narrow, by our tests.", "With spin–orbit coupling a gap in r²SCAN+rVV10 is usually too narrow, so it needn't be nearer the real one than the gap without.", "The ground state's values with spin–orbit coupling are our DFT code's without it, plus the changes that VASP finds in r²SCAN, since our DFT code can't add it with our PAW files that hold 4f electrons in the core."], "caution": "The crystal's structure or ground state is in some doubt; see the notes after the results.", "values": {"host_band_gap_eV": 2.19, "stable_charges": [1, -1], "transition_levels": [{"charges": "+1/-1", "above_valence_band_eV": 1.9, "below_conduction_band_eV": 0.3}], "formation_energy_with_fermi_level_at_valence_band_top_eV": {"+1": -0.42, "0": 1.64, "-1": 3.38}, "formation_energy_with_fermi_level_in_mid_gap_eV": 0.68, "growth_for_these_energies": {"favours_the_defect": "most", "chemical_potentials_from_elements_at_0_K_eV": {"Ba": -3.21, "Cs": -1.93}, "in_equilibrium_with": ["elemental Cd", "solid CdTe from the Materials Project", "solid Ba₂CdTe₃ from the Materials Project", "solid BaHo₂Te₄ from the Materials Project"]}, "capture_of_a_carrier": {"charge_before": -1, "captures": "hole", "zero_phonon_line_eV": 1.74, "relaxation_energy_eV": 0.65, "mean_phonon_energy_meV": 12, "huang_rhys_factor": 54.6, "classical_barrier_to_nonradiative_capture_eV": 0.46, "emission_peak_if_radiative_eV": 1.09, "emission_width_at_300_K_eV": 0.43}}, "structure": {"cell": {"a": 4.476, "b": 16.729, "c": 11.731}, "sites": [["Cs", "4c", 0, 0.2512, 0.25], ["Ho", "4a", 0, 0, 0], ["Cd", "4c", 0, 0.5414, 0.25], ["Te", "4c", 0, 0.936, 0.25], ["Te", "8f", 0, 0.3758, 0.5442]], "relaxed_in": "r²SCAN+rVV10", "starting_structure": "a measured one from the Crystallography Open Database"}, "ground_state": {"method": "r²SCAN+rVV10", "program": "our DFT code", "energy_above_hull_meV_per_atom": 0, "magnetic_order_without_4f_moments": "none"}, "notes_on_the_results": {"notes": ["Aligned by the mean electrostatic potential, HSE06's valence-band top lies 0.21 eV below r²SCAN+rVV10's, and its conduction-band bottom 0.15 eV above r²SCAN+rVV10's, whose gap is 1.83 eV with the supercell's settings. These values leave out spin–orbit coupling, which narrows the ground state's gap by 0.25 eV. The 4f electrons of Ho are held in the core, so any band edge, level or trapping that they would bring is left out. Unless it is said below, a deep level stays put while those edges move, so its depth changes by that edge's shift.", "The level (+1/−1) takes more than one electron at once (negative U), and there the charge 0 lies 0.16 eV higher.", "At a charge of +1, it has 8 Te at 3.73 to 4.07 Å, 2 Cd at 4.05 to 4.16 Å and 2 Cs at 4.58 to 4.62 Å, where Cs had 8 Te at 3.82 to 4.03 Å, 2 Cd at 4.16 Å and 2 Cs at 4.48 Å. At a charge of −1, it has 7 Te at 3.43 to 4.22 Å, 2 Cd at 3.86 to 3.98 Å and 1 Cs at 4.55 Å, where Cs had 8 Te at 3.82 to 4.03 Å, 2 Cd at 4.16 Å and 2 Cs at 4.48 Å (of which 1 Cs is now 4.74 Å away and 1 Te is now 4.32 Å away), and lies 0.5 Å off the site, and one Te atom has moved 0.8 Å towards the defect's site.", "At a charge of −1 the defect can capture a hole from the valence-band top, which frees 1.74 eV. The atoms then move, by 8.5 amu^½ Å in mass-weighted distance, and give 0.65 eV to phonons, so the emission peaks at 1.09 eV. Of that relaxation, 0.11 eV is the correction for the cell's size, mostly for the ions' polarisation beyond it. The motion and its forces are only those within the cell. By the forces that set off that motion, the phonons' mean energy is 12 meV, and so the Huang–Rhys factor is 55. That makes the band 0.21 eV wide at half its height in the cold, and 0.43 eV at 300 K. The two states' parabolas cross 0.46 eV up, which is the classical barrier to capture without light. Any error in HSE06's gap passes into these energies. This capture is at the level (0/−1), 1.74 eV above the valence-band top and 0.45 eV below the conduction-band bottom. That isn't among the levels above, since the state at a charge of 0 misses being stable by 0.16 eV where it comes nearest. In that state, with one unpaired electron and 76% of the atoms' spin on one Cd, two Ho and two Te, it has 8 Te at 3.55 to 4.17 Å, 2 Cd at 3.99 to 4.13 Å and 2 Cs at 4.53 to 4.67 Å, where Cs had 8 Te at 3.82 to 4.03 Å, 2 Cd at 4.16 Å and 2 Cs at 4.48 Å, and lies 0.3 Å off the site. Stiff modes rule the phonons' mean energy, so the Huang–Rhys factor is a lower bound. In our tests in GaN, this method's emission peaks were 0.15 to 0.9 eV too low.", "At a charge of −1 the extra electrons spread widely from each of the search's usual starting structures that settled in PBEsol, whose conduction band lies too low. So four distorted starting structures were relaxed again at a k-point where that band lies 0.35 eV higher. The lowest structure that kept those electrons localised was relaxed in r²SCAN+rVV10 at the usual k-point, and kept them there too.", "With the Fermi level less than 0.42 eV above the valence-band top its energy is below zero, so it would form until it had pushed the Fermi level back.", "The remaining notes are on the crystal's structure and ground state.", "The ground state's band edges weren't searched for again with spin–orbit coupling, so its gap with that may be too wide."], "on_the_method": {"known_error": "Twenty donors' levels were 0.15 eV from measured ones on average, but the seven deeper than 0.1 eV were 0.4 off and the worst 1.4; formation energies were 0.5 eV off for Schottky and Frenkel pairs, nearly all in halides, and a like calculation of neutral oxygen vacancies was 0.8 eV off."}}, "run_times": {"this_property": ["Our DFT code, r²SCAN single point, 2 runs (12 atoms): 14 s (24 k-points) and 29 s (120 k-points) on 4 vCPUs (Intel Xeon).", "Our DFT code, r²SCAN single point with band energies (12 atoms, 24 k-points, bands at 48 k-points): 6 s on 16 vCPUs (AMD EPYC).", "Our DFT code, r²SCAN single point with band energies, 2 runs (12 atoms): 20 s (24 k-points, bands at 8 k-points) and 31 s (81 k-points, bands at 4 k-points) on 4 vCPUs (Intel Xeon).", "Our DFT code, HSE06 single point with band energies (12 atoms, 24 k-points, bands at 1 k-point): 2.5 min on 16 vCPUs (AMD EPYC).", "Our DFT code, r²SCAN DFPT Γ-point phonons, permittivity and Born charges with their ground state (12 atoms, 48 k-points, 256-point k-mesh for the field's response in a reduced basis): 9.7 min on 16 vCPUs (AMD EPYC).", "pydefect, finite-size charge corrections, 12 runs: 2 s each on 4 vCPUs (AMD EPYC), summing to 24 s.", "Its runs, timed or not, include those on the perfect crystal, and any on an element, but not those behind its hull of competing phases."]}}